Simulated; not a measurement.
{"formula": "SrAuGe", "space_group": "P6_3/mmc", "property": "plasma frequency and Fermi velocity", "method": {"name": "r²SCAN", "program": "The DFT code and BoltzTraP2 26.3.1", "known_error": "In our tests on 28 metals, its plasma frequencies missed the measured ones by 13% in the median and were mostly too high, most of all in the magnets Fe and FeSn, at 1.7 and 2.6 times the measured."}, "notes": ["BoltzTraP2 interpolated the bands from 288 irreducible k-points. The sums over the Fermi surface are at 300 K, without spin–orbit coupling. The plasma frequency is Drude's, unscreened. All electrons are taken to have one mean free path λ, which isn't calculated. Correlations that make electrons heavier are left out.", "These are the figures of the magnetic order that is given, and can change much with that order."], "caution": "The crystal's structure or ground state is in some doubt; see the notes after the results.", "values": {"plasma_frequency_eV": 4.5, "rms_fermi_velocity_1e5_m_per_s": 6.37, "resistivity_times_mean_free_path_1e-16_ohm_m2": 18.1, "lowest_plasma_frequency_eV": 2.22, "highest_plasma_frequency_eV": 5.28, "resistivity_times_mean_free_path_along_best_axis_1e-16_ohm_m2": 14.0, "resistivity_times_mean_free_path_along_worst_axis_1e-16_ohm_m2": 42.6, "spin_polarisation_of_current_percent": -7}, "structure": {"cell": {"a": 4.403, "c": 9.099}, "sites": [["Sr", "2a", 0, 0, 0], ["Au", "2c", "1/3", "2/3", 0.25], ["Ge", "2d", "1/3", "2/3", 0.75]], "relaxed_in": "r²SCAN", "starting_structure": "a calculated one from the Alexandria database"}, "ground_state": {"method": "r²SCAN", "program": "dft", "energy_above_hull_meV_per_atom": 12, "magnetic_order": "ferromagnetic"}, "notes_on_the_results": {"notes": ["The plasma frequency is 5.28 eV in the ab plane and 2.22 along c, with a root mean square of 4.50.", "The resistivity times λ is 14.0 × 10⁻¹⁶ Ω m² in the ab plane and 42.6 along c, with a harmonic mean of 18.1.", "The mean plasma frequency is 3.06 eV for the majority spin and 3.30 eV for the minority spin, which add in squares. In these sums the two spins have 0.11 and 0.37 states per eV and atom, with root-mean-square velocities of 8.91 and 5.34 × 10⁵ m/s. With one relaxation time, the current's spin polarisation is 7%, in favour of the minority spin.", "The remaining notes are on the crystal's structure and ground state.", "The crystal lies 12 meV per atom above another structure of this formula, one from our own calculations in space group Imm2.", "DFT often gives a metal weak moments that the real one lacks, so this one's may not be real."]}, "run_times": {"this_property": ["r²SCAN single point with band energies (6 atoms, 726 k-points, bands at 48 k-points, spin-polarised): 38 s on 4 vCPUs (Intel Xeon).", "r²SCAN single point with band energies, 4 runs (6 atoms, 726 k-points, spin-polarised): from 12 s (bands at 320 k-points) to 15 s (bands at 288 k-points) on 16 vCPUs, summing to 55 s.", "BoltzTraP2, band interpolation and Boltzmann transport, 3 runs (6 atoms, 9 bands): from 14 s (288 irreducible k-points) to 17 s (48 irreducible k-points) on 4 vCPUs (AMD EPYC), summing to 47 s.", "Together these used 20 vCPU-minutes."]}}